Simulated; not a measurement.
{"formula": "BaSrCuO3", "space_group": "Imm2", "property": "refractive index and optical absorption", "method": {"name": "r²SCAN by independent particles, moved to HSE06's gap, without excitons, local fields, phonons or spin–orbit coupling", "program": "dft", "known_error": "We have no test on magnets, and in our tests on 54 other crystals with direct gaps over 1.2 eV, it missed the refractive index measured below the gap by 3% on average."}, "notes": ["The onsets share the error of HSE06's gap. In our tests on nine magnetic oxides of copper, HSE06's gap was always wider than the measured one, by 1.4 eV on average.", "The remaining notes are on the crystal's structure and ground state.", "r²SCAN can choose the wrong magnetic order, or give one to a crystal that really has none."], "caution": "Some of these results are doubtful; see the notes after them.", "structure": {"cell": {"a": 3.665, "b": 4.026, "c": 12.861}, "sites": [["Ba", "2a", 0, 0, 0], ["Sr", "2a", 0, 0, 0.2922], ["Cu", "2a", 0, 0, 0.6478], ["O", "2a", 0, 0, 0.4951], ["O", "2a", 0, 0, 0.7965], ["O", "2b", 0, 0.5, 0.6537]], "relaxed_in": "r²SCAN", "starting_structure": "a calculated one, made by putting other elements into a structure from the Materials Project or the Crystallography Open Database and relaxing it with the learned potential PET-OMat"}, "values": {"refractive_index_at_long_wavelengths": 2.17, "electronic_permittivity": 4.79, "refractive_index_at_589_nm": 2.33, "refractive_index_at_589_nm_by_polarisation": {"along a": 1.92, "along b": 2.99, "along c": 2.08}, "birefringence_at_long_wavelengths": 0.7, "birefringence_at_589_nm": 1.072, "abbe_number": 7.2, "onset_of_direct_absorption_at_1_per_μm_eV": 3.23, "onset_above_band_gap_eV": 0.36, "onset_of_direct_absorption_at_10_per_μm_eV": 3.23, "direct_absorption_at_589_nm_per_μm": 0, "efficiency_of_an_ideal_solar_cell_0.5_μm_thick_by_direct_absorption_percent": 2.3}, "ground_state": {"method": "r²SCAN", "program": "dft", "energy_above_hull_meV_per_atom": 27, "magnetic_order": "antiferromagnetic"}, "notes_on_the_results": {"notes": ["Every transition is moved up by 2.12 eV, which makes the least direct gap 3.23 eV, as in HSE06. The band gap in HSE06 is 2.87 eV, and without phonons nothing is absorbed between the two.", "The transition across r²SCAN's least direct gap is allowed: its Kane energy 2|p|²/m is 1.13 eV, as a mean over polarisations (0.01 along a, 3.4 along b and 0.00 along c).", "Some polarisation reaches 1 per μm at 3.23 eV, and at 4.67 eV all of them do, a spread of 1.44 eV. By axis, it is first reached at 4.67 eV along a, 3.23 eV along b and 4.21 eV along c.", "Up to 10 eV, the mean ε₂, smoothed by 0.1 eV, has peaks of 15 at 3.3 eV, 1.4 at 4.7 eV and 5.2 at 6.2 eV.", "The mean indices, the absorption, its onsets and the efficiency are from n and k averaged over the three principal polarisations, whose permittivities are the eigenvalues of the complex tensor. The electronic permittivity is the mean of those eigenvalues in the static limit, and so needn't be the mean index squared.", "Sunlight (AM1.5G) offers 2.6 mA/cm² above the band gap of 2.87 eV, of which a film 500 nm thick on a mirror, with no reflection at its front, absorbs 1.0 by direct transitions. With only the radiative loss of a perfect absorber with that gap, a film's efficiency would be 2.3%. With so indirect a gap a real film also absorbs with a phonon's help, as silicon does, and could be far more efficient. That is as uncertain as the absorption near the edge.", "The shift exceeds the gap that it corrects, so the strength of the absorption near the edge is uncertain. Where that absorption is strong, the index is uncertain too, even at long wavelengths. In a magnet one shift for all transitions is crude, and those within an ion's own shell, which colour many such crystals, are missing.", "The remaining notes are on the crystal's structure and ground state.", "Another structure of this formula, one from Alexandria in space group C2/m, lies 20 meV per atom below the crystal.", "Without a U, the gap in r²SCAN of a compound with moments on an open d shell can be several times too narrow."]}, "run_times": {"this_property": ["HSE06 single point with band energies (12 atoms, 36 k-points, bands at 9 k-points, spin-polarised): 38 s on 16 vCPUs (AMD EPYC).", "r²SCAN single point with independent-particle optics (12 atoms, 288 k-points, 117 bands, k·p interpolation between the k-points, spin-polarised): 88 s on 16 vCPUs (AMD EPYC).", "r²SCAN single point with independent-particle optics (12 atoms, 288 k-points, 1 k-point for the optics, 37 empty bands, spin-polarised): 43 s on 16 vCPUs (AMD EPYC).", "Together these used 45 vCPU-minutes."]}}